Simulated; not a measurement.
{"series": "A molecule breaks one of a surface atom's bonds (the proton's relay: none; the surface: Ge(100)-(2×1), with one F on each dimer atom; the site: 1; the bond: to *Ge (a back bond); the atom's end groups: F₂; the atom's bonds to the solid: 2; the earlier steps: 1 × F₂)", "what_changes": "the etchant", "about": "These values are gathered from the members' own records, and the series may have further members that aren't given here. A pair of members is compared in the methods that have both. The methods disagree on it if two put it in opposite orders, each by more than any stated margin, and it's otherwise too close to tell if one is within that margin. Signs are counted likewise. A percentage is null where the mean size is within the margin. Agreement between methods doesn't show that they're right.", "quantities": [{"quantity": "the barrier from the lowest earlier minimum on the surface to the saddle, in eV", "methods_and_checks": [{"for": ["Br₂"], "about": "Plane-wave PAW DFT on slabs in VASP 6.6.1, with no zero-point terms. A learned potential proposed the structures, r²SCAN+rVV10 converged them, and any other method is a single point on those. Where 17 saddles from the same search were set against experiments, mostly for small molecules on silicon and metals, r²SCAN+rVV10's energy from the gas was off by 0.38 eV on average (70% of their mean size), and too low in 16. Against seven measured activation energies of eliminations from silanes, halodisilanes and germanes in the gas, r²SCAN+rVV10 with zero-point terms was off by 0.18 eV on average (8%), and missed our mark on the changes between like reactions (0.28 eV off, or about 100% of their mean size). On those molecules ωB97M-V (7%) and CCSD(T) (5%) met our marks. The highest step of one atom's removal didn't predict the measured activation energies of eight whole etches of Si and SiO₂, and missed our mark. Three of those, all by halogens or their atoms, had a stage for which no path to a stable product was found, and the other five were off by 0.8 eV on average (about 80%). These checks, and any counts of repeated searches, are from calculations in our DFT code, another code. The quickest 26 of 28 steps that were searched afresh in both codes had the same sort of outcome, though in one a search found only a part of the path. Their r²SCAN+rVV10 barriers and other energies differed by a mean 0.018 eV (under 2%), and by at most 0.05 eV but for two reaction energies (0.13 and 0.28 eV), whose searches probably found different products. The other 2 weren't compared. RPBE has no dispersion term, so can put a state that dispersion binds, as it does a large adsorbed molecule, far too high. The methods' agreement is therefore also counted without it."}, {"for": ["HCl", "HF", "H₂O"], "about": "Plane-wave PAW DFT on slabs in VASP 6.6.1, with no zero-point terms. A learned potential proposed the structures, r²SCAN+rVV10 converged them, and any other method is a single point on those. Where 17 saddles from the same search were set against experiments, mostly for small molecules on silicon and metals, r²SCAN+rVV10's energy from the gas was off by 0.38 eV on average (70% of their mean size), and too low in 16. Against seven measured activation energies of eliminations from silanes, halodisilanes and germanes in the gas, r²SCAN+rVV10 with zero-point terms was off by 0.18 eV on average (8%), and missed our mark on the changes between like reactions (0.28 eV off, or about 100% of their mean size). On those molecules ωB97M-V (7%) and CCSD(T) (5%) met our marks. The highest step of one atom's removal didn't predict the measured activation energies of eight whole etches of Si and SiO₂, and missed our mark. Three of those, all by halogens or their atoms, had a stage for which no path to a stable product was found, and the other five were off by 0.8 eV on average (about 80%). These checks, and any counts of repeated searches, are from calculations in our DFT code, another code. The quickest 26 of 28 steps that were searched afresh in both codes had the same sort of outcome, though in one a search found only a part of the path. Their r²SCAN+rVV10 barriers and other energies differed by a mean 0.018 eV (under 2%), and by at most 0.05 eV but for two reaction energies (0.13 and 0.28 eV), whose searches probably found different products. The other 2 weren't compared. RPBE has no dispersion term, so can put a state that dispersion binds, as it does a large adsorbed molecule, far too high. The methods' agreement is therefore also counted without it. A value “on a cluster” is a hybrid's on the slab, corrected to the named method on a cluster that is cut from it, and so isn't independent of that hybrid's."}], "members": [{"member": "Br₂", "note": "No path was found. A search for the etchant's first reaction there has a record of its own."}, {"member": "HCl", "r²SCAN+rVV10": 1.59, "HSE06-D3(BJ)": 1.75, "rev-vdW-DF2": 1.45, "RPBE": 1.52, "ωB97M-V on a cluster": 2.01}, {"member": "HF", "r²SCAN+rVV10": 1.76, "HSE06-D3(BJ)": 1.81, "rev-vdW-DF2": 1.47, "RPBE": 1.33, "ωB97M-V on a cluster": 1.83}, {"member": "H₂O", "r²SCAN+rVV10": 1.51, "HSE06-D3(BJ)": 1.59, "rev-vdW-DF2": 1.45, "RPBE": 1.32, "ωB97M-V on a cluster": 1.7}], "agreement": {"margin": 0.03, "all methods but RPBE and ωB97M-V on a cluster": {"on_each_member's_sign": {"agree": 3, "disagree": 0}, "on_each_pair's_order": {"agree": 0, "disagree": 0, "too_close_to_tell": 3}}, "all methods": {"on_each_member's_sign": {"agree": 3, "disagree": 0}, "on_each_pair's_order": {"agree": 0, "disagree": 1, "too_close_to_tell": 2}}, "HSE06-D3(BJ) against r²SCAN+rVV10": {"on_each_member's_sign": {"agree": 3, "disagree": 0}, "on_each_pair's_order": {"agree": 3, "disagree": 0}, "mean_difference": 0.0967, "mean_absolute_difference_as_percent_of_the_mean_size": 6.0, "mean_absolute_difference_in_changes_between_members_as_percent_of_their_mean_size": 44.0}, "rev-vdW-DF2 against r²SCAN+rVV10": {"on_each_member's_sign": {"agree": 3, "disagree": 0}, "on_each_pair's_order": {"agree": 0, "disagree": 0, "too_close_to_tell": 3}, "mean_difference": -0.163, "mean_absolute_difference_as_percent_of_the_mean_size": 10.1, "mean_absolute_difference_in_changes_between_members_as_percent_of_their_mean_size": 92.0}, "RPBE against r²SCAN+rVV10": {"on_each_member's_sign": {"agree": 3, "disagree": 0}, "on_each_pair's_order": {"agree": 1, "disagree": 1, "too_close_to_tell": 1}, "mean_difference": -0.23, "mean_absolute_difference_as_percent_of_the_mean_size": 14.2, "mean_absolute_difference_in_changes_between_members_as_percent_of_their_mean_size": 144.0}, "ωB97M-V on a cluster against r²SCAN+rVV10": {"on_each_member's_sign": {"agree": 3, "disagree": 0}, "on_each_pair's_order": {"agree": 2, "disagree": 1}, "mean_difference": 0.227, "mean_absolute_difference_as_percent_of_the_mean_size": 14.0, "mean_absolute_difference_in_changes_between_members_as_percent_of_their_mean_size": 140.0}}}, {"quantity": "the largest rise on the whole way from the reactants to the products, any desorption included, in eV", "methods_and_checks": [{"for": ["Br₂"], "about": "Plane-wave PAW DFT on slabs in VASP 6.6.1, with no zero-point terms. A learned potential proposed the structures, r²SCAN+rVV10 converged them, and any other method is a single point on those. Where 17 saddles from the same search were set against experiments, mostly for small molecules on silicon and metals, r²SCAN+rVV10's energy from the gas was off by 0.38 eV on average (70% of their mean size), and too low in 16. Against seven measured activation energies of eliminations from silanes, halodisilanes and germanes in the gas, r²SCAN+rVV10 with zero-point terms was off by 0.18 eV on average (8%), and missed our mark on the changes between like reactions (0.28 eV off, or about 100% of their mean size). On those molecules ωB97M-V (7%) and CCSD(T) (5%) met our marks. The highest step of one atom's removal didn't predict the measured activation energies of eight whole etches of Si and SiO₂, and missed our mark. Three of those, all by halogens or their atoms, had a stage for which no path to a stable product was found, and the other five were off by 0.8 eV on average (about 80%). These checks, and any counts of repeated searches, are from calculations in our DFT code, another code. The quickest 26 of 28 steps that were searched afresh in both codes had the same sort of outcome, though in one a search found only a part of the path. Their r²SCAN+rVV10 barriers and other energies differed by a mean 0.018 eV (under 2%), and by at most 0.05 eV but for two reaction energies (0.13 and 0.28 eV), whose searches probably found different products. The other 2 weren't compared. RPBE has no dispersion term, so can put a state that dispersion binds, as it does a large adsorbed molecule, far too high. The methods' agreement is therefore also counted without it."}, {"for": ["HCl", "HF", "H₂O"], "about": "Plane-wave PAW DFT on slabs in VASP 6.6.1, with no zero-point terms. A learned potential proposed the structures, r²SCAN+rVV10 converged them, and any other method is a single point on those. Where 17 saddles from the same search were set against experiments, mostly for small molecules on silicon and metals, r²SCAN+rVV10's energy from the gas was off by 0.38 eV on average (70% of their mean size), and too low in 16. Against seven measured activation energies of eliminations from silanes, halodisilanes and germanes in the gas, r²SCAN+rVV10 with zero-point terms was off by 0.18 eV on average (8%), and missed our mark on the changes between like reactions (0.28 eV off, or about 100% of their mean size). On those molecules ωB97M-V (7%) and CCSD(T) (5%) met our marks. The highest step of one atom's removal didn't predict the measured activation energies of eight whole etches of Si and SiO₂, and missed our mark. Three of those, all by halogens or their atoms, had a stage for which no path to a stable product was found, and the other five were off by 0.8 eV on average (about 80%). These checks, and any counts of repeated searches, are from calculations in our DFT code, another code. The quickest 26 of 28 steps that were searched afresh in both codes had the same sort of outcome, though in one a search found only a part of the path. Their r²SCAN+rVV10 barriers and other energies differed by a mean 0.018 eV (under 2%), and by at most 0.05 eV but for two reaction energies (0.13 and 0.28 eV), whose searches probably found different products. The other 2 weren't compared. RPBE has no dispersion term, so can put a state that dispersion binds, as it does a large adsorbed molecule, far too high. The methods' agreement is therefore also counted without it. A value “on a cluster” is a hybrid's on the slab, corrected to the named method on a cluster that is cut from it, and so isn't independent of that hybrid's."}], "members": [{"member": "Br₂", "note": "No path was found. A search for the etchant's first reaction there has a record of its own."}, {"member": "HCl", "r²SCAN+rVV10": 1.59, "HSE06-D3(BJ)": 1.75, "rev-vdW-DF2": 1.45, "RPBE": 1.81, "ωB97M-V on a cluster": 2.01}, {"member": "HF", "r²SCAN+rVV10": 1.76, "HSE06-D3(BJ)": 1.81, "rev-vdW-DF2": 1.47, "RPBE": 1.33, "ωB97M-V on a cluster": 1.83}, {"member": "H₂O", "r²SCAN+rVV10": 1.51, "HSE06-D3(BJ)": 1.59, "rev-vdW-DF2": 1.45, "RPBE": 1.32, "ωB97M-V on a cluster": 1.7}], "agreement": {"margin": 0.03, "all methods but RPBE and ωB97M-V on a cluster": {"on_each_member's_sign": {"agree": 3, "disagree": 0}, "on_each_pair's_order": {"agree": 0, "disagree": 0, "too_close_to_tell": 3}}, "all methods": {"on_each_member's_sign": {"agree": 3, "disagree": 0}, "on_each_pair's_order": {"agree": 0, "disagree": 1, "too_close_to_tell": 2}}, "HSE06-D3(BJ) against r²SCAN+rVV10": {"on_each_member's_sign": {"agree": 3, "disagree": 0}, "on_each_pair's_order": {"agree": 3, "disagree": 0}, "mean_difference": 0.0967, "mean_absolute_difference_as_percent_of_the_mean_size": 6.0, "mean_absolute_difference_in_changes_between_members_as_percent_of_their_mean_size": 44.0}, "rev-vdW-DF2 against r²SCAN+rVV10": {"on_each_member's_sign": {"agree": 3, "disagree": 0}, "on_each_pair's_order": {"agree": 0, "disagree": 0, "too_close_to_tell": 3}, "mean_difference": -0.163, "mean_absolute_difference_as_percent_of_the_mean_size": 10.1, "mean_absolute_difference_in_changes_between_members_as_percent_of_their_mean_size": 92.0}, "RPBE against r²SCAN+rVV10": {"on_each_member's_sign": {"agree": 3, "disagree": 0}, "on_each_pair's_order": {"agree": 1, "disagree": 1, "too_close_to_tell": 1}, "mean_difference": -0.133, "mean_absolute_difference_as_percent_of_the_mean_size": 17.3, "mean_absolute_difference_in_changes_between_members_as_percent_of_their_mean_size": 260.0}, "ωB97M-V on a cluster against r²SCAN+rVV10": {"on_each_member's_sign": {"agree": 3, "disagree": 0}, "on_each_pair's_order": {"agree": 2, "disagree": 1}, "mean_difference": 0.227, "mean_absolute_difference_as_percent_of_the_mean_size": 14.0, "mean_absolute_difference_in_changes_between_members_as_percent_of_their_mean_size": 140.0}}}, {"quantity": "the saddle's energy from the gas, in eV", "methods_and_checks": [{"for": ["Br₂"], "about": "Plane-wave PAW DFT on slabs in VASP 6.6.1, with no zero-point terms. A learned potential proposed the structures, r²SCAN+rVV10 converged them, and any other method is a single point on those. Where 17 saddles from the same search were set against experiments, mostly for small molecules on silicon and metals, r²SCAN+rVV10's energy from the gas was off by 0.38 eV on average (70% of their mean size), and too low in 16. Against seven measured activation energies of eliminations from silanes, halodisilanes and germanes in the gas, r²SCAN+rVV10 with zero-point terms was off by 0.18 eV on average (8%), and missed our mark on the changes between like reactions (0.28 eV off, or about 100% of their mean size). On those molecules ωB97M-V (7%) and CCSD(T) (5%) met our marks. The highest step of one atom's removal didn't predict the measured activation energies of eight whole etches of Si and SiO₂, and missed our mark. Three of those, all by halogens or their atoms, had a stage for which no path to a stable product was found, and the other five were off by 0.8 eV on average (about 80%). These checks, and any counts of repeated searches, are from calculations in our DFT code, another code. The quickest 26 of 28 steps that were searched afresh in both codes had the same sort of outcome, though in one a search found only a part of the path. Their r²SCAN+rVV10 barriers and other energies differed by a mean 0.018 eV (under 2%), and by at most 0.05 eV but for two reaction energies (0.13 and 0.28 eV), whose searches probably found different products. The other 2 weren't compared. RPBE has no dispersion term, so can put a state that dispersion binds, as it does a large adsorbed molecule, far too high. The methods' agreement is therefore also counted without it."}, {"for": ["HCl", "HF", "H₂O"], "about": "Plane-wave PAW DFT on slabs in VASP 6.6.1, with no zero-point terms. A learned potential proposed the structures, r²SCAN+rVV10 converged them, and any other method is a single point on those. Where 17 saddles from the same search were set against experiments, mostly for small molecules on silicon and metals, r²SCAN+rVV10's energy from the gas was off by 0.38 eV on average (70% of their mean size), and too low in 16. Against seven measured activation energies of eliminations from silanes, halodisilanes and germanes in the gas, r²SCAN+rVV10 with zero-point terms was off by 0.18 eV on average (8%), and missed our mark on the changes between like reactions (0.28 eV off, or about 100% of their mean size). On those molecules ωB97M-V (7%) and CCSD(T) (5%) met our marks. The highest step of one atom's removal didn't predict the measured activation energies of eight whole etches of Si and SiO₂, and missed our mark. Three of those, all by halogens or their atoms, had a stage for which no path to a stable product was found, and the other five were off by 0.8 eV on average (about 80%). These checks, and any counts of repeated searches, are from calculations in our DFT code, another code. The quickest 26 of 28 steps that were searched afresh in both codes had the same sort of outcome, though in one a search found only a part of the path. Their r²SCAN+rVV10 barriers and other energies differed by a mean 0.018 eV (under 2%), and by at most 0.05 eV but for two reaction energies (0.13 and 0.28 eV), whose searches probably found different products. The other 2 weren't compared. RPBE has no dispersion term, so can put a state that dispersion binds, as it does a large adsorbed molecule, far too high. The methods' agreement is therefore also counted without it. A value “on a cluster” is a hybrid's on the slab, corrected to the named method on a cluster that is cut from it, and so isn't independent of that hybrid's."}], "members": [{"member": "Br₂", "note": "No path was found. A search for the etchant's first reaction there has a record of its own."}, {"member": "HCl", "r²SCAN+rVV10": 1.23, "HSE06-D3(BJ)": 1.46, "rev-vdW-DF2": 1.19, "RPBE": 1.81, "ωB97M-V on a cluster": 1.71}, {"member": "HF", "r²SCAN+rVV10": 1.19, "HSE06-D3(BJ)": 1.37, "rev-vdW-DF2": 1.01, "RPBE": 1.25, "ωB97M-V on a cluster": 1.34}, {"member": "H₂O", "r²SCAN+rVV10": 0.72, "HSE06-D3(BJ)": 0.93, "rev-vdW-DF2": 0.78, "RPBE": 1.17, "ωB97M-V on a cluster": 0.96}], "agreement": {"margin": 0.03, "all methods but RPBE and ωB97M-V on a cluster": {"on_each_member's_sign": {"agree": 3, "disagree": 0}, "on_each_pair's_order": {"agree": 3, "disagree": 0}}, "all methods": {"on_each_member's_sign": {"agree": 3, "disagree": 0}, "on_each_pair's_order": {"agree": 3, "disagree": 0}}, "HSE06-D3(BJ) against r²SCAN+rVV10": {"on_each_member's_sign": {"agree": 3, "disagree": 0}, "on_each_pair's_order": {"agree": 3, "disagree": 0}, "mean_difference": 0.207, "mean_absolute_difference_as_percent_of_the_mean_size": 19.7, "mean_absolute_difference_in_changes_between_members_as_percent_of_their_mean_size": 9.8}, "rev-vdW-DF2 against r²SCAN+rVV10": {"on_each_member's_sign": {"agree": 3, "disagree": 0}, "on_each_pair's_order": {"agree": 3, "disagree": 0}, "mean_difference": -0.0533, "mean_absolute_difference_as_percent_of_the_mean_size": 8.9, "mean_absolute_difference_in_changes_between_members_as_percent_of_their_mean_size": 47.1}, "RPBE against r²SCAN+rVV10": {"on_each_member's_sign": {"agree": 3, "disagree": 0}, "on_each_pair's_order": {"agree": 3, "disagree": 0}, "mean_difference": 0.363, "mean_absolute_difference_as_percent_of_the_mean_size": 34.7, "mean_absolute_difference_in_changes_between_members_as_percent_of_their_mean_size": 102.0}, "ωB97M-V on a cluster against r²SCAN+rVV10": {"on_each_member's_sign": {"agree": 3, "disagree": 0}, "on_each_pair's_order": {"agree": 3, "disagree": 0}, "mean_difference": 0.29, "mean_absolute_difference_as_percent_of_the_mean_size": 27.7, "mean_absolute_difference_in_changes_between_members_as_percent_of_their_mean_size": 64.7}}}, {"quantity": "the adsorption energy, in eV", "methods_and_checks": [{"for": ["Br₂"], "about": "Plane-wave PAW DFT on slabs in VASP 6.6.1, with no zero-point terms. A learned potential proposed the structures, r²SCAN+rVV10 converged them, and any other method is a single point on those. Where 17 saddles from the same search were set against experiments, mostly for small molecules on silicon and metals, r²SCAN+rVV10's energy from the gas was off by 0.38 eV on average (70% of their mean size), and too low in 16. Against seven measured activation energies of eliminations from silanes, halodisilanes and germanes in the gas, r²SCAN+rVV10 with zero-point terms was off by 0.18 eV on average (8%), and missed our mark on the changes between like reactions (0.28 eV off, or about 100% of their mean size). On those molecules ωB97M-V (7%) and CCSD(T) (5%) met our marks. The highest step of one atom's removal didn't predict the measured activation energies of eight whole etches of Si and SiO₂, and missed our mark. Three of those, all by halogens or their atoms, had a stage for which no path to a stable product was found, and the other five were off by 0.8 eV on average (about 80%). These checks, and any counts of repeated searches, are from calculations in our DFT code, another code. The quickest 26 of 28 steps that were searched afresh in both codes had the same sort of outcome, though in one a search found only a part of the path. Their r²SCAN+rVV10 barriers and other energies differed by a mean 0.018 eV (under 2%), and by at most 0.05 eV but for two reaction energies (0.13 and 0.28 eV), whose searches probably found different products. The other 2 weren't compared. RPBE has no dispersion term, so can put a state that dispersion binds, as it does a large adsorbed molecule, far too high. The methods' agreement is therefore also counted without it."}, {"for": ["HCl", "HF", "H₂O"], "about": "Plane-wave PAW DFT on slabs in VASP 6.6.1, with no zero-point terms. A learned potential proposed the structures, r²SCAN+rVV10 converged them, and any other method is a single point on those. Where 17 saddles from the same search were set against experiments, mostly for small molecules on silicon and metals, r²SCAN+rVV10's energy from the gas was off by 0.38 eV on average (70% of their mean size), and too low in 16. Against seven measured activation energies of eliminations from silanes, halodisilanes and germanes in the gas, r²SCAN+rVV10 with zero-point terms was off by 0.18 eV on average (8%), and missed our mark on the changes between like reactions (0.28 eV off, or about 100% of their mean size). On those molecules ωB97M-V (7%) and CCSD(T) (5%) met our marks. The highest step of one atom's removal didn't predict the measured activation energies of eight whole etches of Si and SiO₂, and missed our mark. Three of those, all by halogens or their atoms, had a stage for which no path to a stable product was found, and the other five were off by 0.8 eV on average (about 80%). These checks, and any counts of repeated searches, are from calculations in our DFT code, another code. The quickest 26 of 28 steps that were searched afresh in both codes had the same sort of outcome, though in one a search found only a part of the path. Their r²SCAN+rVV10 barriers and other energies differed by a mean 0.018 eV (under 2%), and by at most 0.05 eV but for two reaction energies (0.13 and 0.28 eV), whose searches probably found different products. The other 2 weren't compared. RPBE has no dispersion term, so can put a state that dispersion binds, as it does a large adsorbed molecule, far too high. The methods' agreement is therefore also counted without it. A value “on a cluster” is a hybrid's on the slab, corrected to the named method on a cluster that is cut from it, and so isn't independent of that hybrid's."}], "members": [{"member": "Br₂", "note": "Its own record lists a doubt. A search for the etchant's first reaction there has a record of its own.", "r²SCAN+rVV10": -0.33, "HSE06-D3(BJ)": -0.29, "rev-vdW-DF2": -0.24, "RPBE": 0.47}, {"member": "HCl", "r²SCAN+rVV10": -0.36, "HSE06-D3(BJ)": -0.29, "rev-vdW-DF2": -0.27, "RPBE": 0.29, "ωB97M-V on a cluster": -0.31}, {"member": "HF", "r²SCAN+rVV10": -0.57, "HSE06-D3(BJ)": -0.44, "rev-vdW-DF2": -0.46, "RPBE": -0.07, "ωB97M-V on a cluster": -0.49}, {"member": "H₂O", "r²SCAN+rVV10": -0.79, "HSE06-D3(BJ)": -0.67, "rev-vdW-DF2": -0.67, "RPBE": -0.16, "ωB97M-V on a cluster": -0.73}], "agreement": {"margin": 0.03, "all methods but RPBE and ωB97M-V on a cluster": {"on_each_member's_sign": {"agree": 4, "disagree": 0}, "on_each_pair's_order": {"agree": 5, "disagree": 0, "too_close_to_tell": 1}}, "all methods": {"on_each_member's_sign": {"agree": 2, "disagree": 2}, "on_each_pair's_order": {"agree": 5, "disagree": 0, "too_close_to_tell": 1}}, "HSE06-D3(BJ) against r²SCAN+rVV10": {"on_each_member's_sign": {"agree": 4, "disagree": 0}, "on_each_pair's_order": {"agree": 5, "disagree": 0, "too_close_to_tell": 1}, "mean_difference": 0.09, "mean_absolute_difference_as_percent_of_the_mean_size": 17.6, "mean_absolute_difference_in_changes_between_members_as_percent_of_their_mean_size": 20.1}, "rev-vdW-DF2 against r²SCAN+rVV10": {"on_each_member's_sign": {"agree": 4, "disagree": 0}, "on_each_pair's_order": {"agree": 5, "disagree": 0, "too_close_to_tell": 1}, "mean_difference": 0.102, "mean_absolute_difference_as_percent_of_the_mean_size": 20.0, "mean_absolute_difference_in_changes_between_members_as_percent_of_their_mean_size": 6.9}, "RPBE against r²SCAN+rVV10": {"on_each_member's_sign": {"agree": 2, "disagree": 2}, "on_each_pair's_order": {"agree": 5, "disagree": 0, "too_close_to_tell": 1}, "mean_difference": 0.645, "mean_absolute_difference_as_percent_of_the_mean_size": 125.9, "mean_absolute_difference_in_changes_between_members_as_percent_of_their_mean_size": 57.9}, "ωB97M-V on a cluster against r²SCAN+rVV10": {"on_each_member's_sign": {"agree": 3, "disagree": 0}, "on_each_pair's_order": {"agree": 3, "disagree": 0}, "mean_difference": 0.0633, "mean_absolute_difference_as_percent_of_the_mean_size": 11.0, "mean_absolute_difference_in_changes_between_members_as_percent_of_their_mean_size": 7.0}}}, {"quantity": "the reaction energy, in eV", "methods_and_checks": [{"for": ["Br₂"], "about": "Plane-wave PAW DFT on slabs in VASP 6.6.1, with no zero-point terms. A learned potential proposed the structures, r²SCAN+rVV10 converged them, and any other method is a single point on those. Where 17 saddles from the same search were set against experiments, mostly for small molecules on silicon and metals, r²SCAN+rVV10's energy from the gas was off by 0.38 eV on average (70% of their mean size), and too low in 16. Against seven measured activation energies of eliminations from silanes, halodisilanes and germanes in the gas, r²SCAN+rVV10 with zero-point terms was off by 0.18 eV on average (8%), and missed our mark on the changes between like reactions (0.28 eV off, or about 100% of their mean size). On those molecules ωB97M-V (7%) and CCSD(T) (5%) met our marks. The highest step of one atom's removal didn't predict the measured activation energies of eight whole etches of Si and SiO₂, and missed our mark. Three of those, all by halogens or their atoms, had a stage for which no path to a stable product was found, and the other five were off by 0.8 eV on average (about 80%). These checks, and any counts of repeated searches, are from calculations in our DFT code, another code. The quickest 26 of 28 steps that were searched afresh in both codes had the same sort of outcome, though in one a search found only a part of the path. Their r²SCAN+rVV10 barriers and other energies differed by a mean 0.018 eV (under 2%), and by at most 0.05 eV but for two reaction energies (0.13 and 0.28 eV), whose searches probably found different products. The other 2 weren't compared. RPBE has no dispersion term, so can put a state that dispersion binds, as it does a large adsorbed molecule, far too high. The methods' agreement is therefore also counted without it."}, {"for": ["HCl", "HF", "H₂O"], "about": "Plane-wave PAW DFT on slabs in VASP 6.6.1, with no zero-point terms. A learned potential proposed the structures, r²SCAN+rVV10 converged them, and any other method is a single point on those. Where 17 saddles from the same search were set against experiments, mostly for small molecules on silicon and metals, r²SCAN+rVV10's energy from the gas was off by 0.38 eV on average (70% of their mean size), and too low in 16. Against seven measured activation energies of eliminations from silanes, halodisilanes and germanes in the gas, r²SCAN+rVV10 with zero-point terms was off by 0.18 eV on average (8%), and missed our mark on the changes between like reactions (0.28 eV off, or about 100% of their mean size). On those molecules ωB97M-V (7%) and CCSD(T) (5%) met our marks. The highest step of one atom's removal didn't predict the measured activation energies of eight whole etches of Si and SiO₂, and missed our mark. Three of those, all by halogens or their atoms, had a stage for which no path to a stable product was found, and the other five were off by 0.8 eV on average (about 80%). These checks, and any counts of repeated searches, are from calculations in our DFT code, another code. The quickest 26 of 28 steps that were searched afresh in both codes had the same sort of outcome, though in one a search found only a part of the path. Their r²SCAN+rVV10 barriers and other energies differed by a mean 0.018 eV (under 2%), and by at most 0.05 eV but for two reaction energies (0.13 and 0.28 eV), whose searches probably found different products. The other 2 weren't compared. RPBE has no dispersion term, so can put a state that dispersion binds, as it does a large adsorbed molecule, far too high. The methods' agreement is therefore also counted without it. A value “on a cluster” is a hybrid's on the slab, corrected to the named method on a cluster that is cut from it, and so isn't independent of that hybrid's."}], "members": [{"member": "Br₂", "note": "Its own record lists a doubt. A search for the etchant's first reaction there has a record of its own. It's to the lowest product found. The first search's product gives -1.34 eV in r²SCAN+rVV10. In the lowest product one of the etchant's atoms bridges two others.", "r²SCAN+rVV10": -1.8, "HSE06-D3(BJ)": -1.66, "rev-vdW-DF2": -1.53, "RPBE": -0.47}, {"member": "HCl", "r²SCAN+rVV10": -0.21, "HSE06-D3(BJ)": -0.05, "rev-vdW-DF2": -0.06, "RPBE": 0.49, "ωB97M-V on a cluster": -0.12}, {"member": "HF", "r²SCAN+rVV10": -0.03, "HSE06-D3(BJ)": 0.17, "rev-vdW-DF2": 0.12, "RPBE": 0.42, "ωB97M-V on a cluster": -0.02}, {"member": "H₂O", "note": "It's to the lowest product found, which is at another bond or site than the path. The path's own is +0.07 eV in r²SCAN+rVV10.", "r²SCAN+rVV10": -0.02, "HSE06-D3(BJ)": 0.15, "rev-vdW-DF2": 0.14, "RPBE": 0.53}], "agreement": {"margin": 0.03, "all methods but RPBE and ωB97M-V on a cluster": {"on_each_member's_sign": {"agree": 2, "disagree": 0, "too_close_to_tell": 2}, "on_each_pair's_order": {"agree": 5, "disagree": 0, "too_close_to_tell": 1}}, "all methods": {"on_each_member's_sign": {"agree": 1, "disagree": 1, "too_close_to_tell": 2}, "on_each_pair's_order": {"agree": 4, "disagree": 1, "too_close_to_tell": 1}}, "HSE06-D3(BJ) against r²SCAN+rVV10": {"on_each_member's_sign": {"agree": 2, "disagree": 0, "too_close_to_tell": 2}, "on_each_pair's_order": {"agree": 5, "disagree": 0, "too_close_to_tell": 1}, "mean_difference": 0.168, "mean_absolute_difference_as_percent_of_the_mean_size": 32.5, "mean_absolute_difference_in_changes_between_members_as_percent_of_their_mean_size": 3.4}, "rev-vdW-DF2 against r²SCAN+rVV10": {"on_each_member's_sign": {"agree": 2, "disagree": 0, "too_close_to_tell": 2}, "on_each_pair's_order": {"agree": 5, "disagree": 0, "too_close_to_tell": 1}, "mean_difference": 0.182, "mean_absolute_difference_as_percent_of_the_mean_size": 35.4, "mean_absolute_difference_in_changes_between_members_as_percent_of_their_mean_size": 6.7}, "RPBE against r²SCAN+rVV10": {"on_each_member's_sign": {"agree": 1, "disagree": 1, "too_close_to_tell": 2}, "on_each_pair's_order": {"agree": 4, "disagree": 1, "too_close_to_tell": 1}, "mean_difference": 0.758, "mean_absolute_difference_as_percent_of_the_mean_size": 147.1, "mean_absolute_difference_in_changes_between_members_as_percent_of_their_mean_size": 50.5}, "ωB97M-V on a cluster against r²SCAN+rVV10": {"on_each_member's_sign": {"agree": 1, "disagree": 0, "too_close_to_tell": 1}, "on_each_pair's_order": {"agree": 1, "disagree": 0}, "mean_difference": 0.05, "mean_absolute_difference_as_percent_of_the_mean_size": 41.7, "mean_absolute_difference_in_changes_between_members_as_percent_of_their_mean_size": 44.4}}}]}